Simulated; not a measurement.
{"series": "Y in place of Pt at the dislocations of Pt", "what_changes": "the dislocation", "about": "These values are gathered from the members' own records, and the series may have further members that aren't given here. A pair of members is compared in the methods that have both. The methods disagree on it if two put it in opposite orders, each by more than any stated margin, and it's otherwise too close to tell if one is within that margin. Signs are counted likewise. A percentage is null where the mean size is within the margin. Agreement between methods doesn't show that they're right.", "quantities": [{"quantity": "the binding energy at the best place found, in eV (positive for attraction)", "methods_and_checks": ["Plane-wave PAW DFT, on periodic arrays of dislocations 1 to 4 nm apart. PBEsol relaxed the structures, or RPBE those of Fe, Co and Ni, and the other methods are single points. This kind of calculation narrowly missed its check against measurements. r²SCAN gave 9 of 13 bindings within a factor of 1.5 (median error 18%), while H in Al, N in Fe, O in Ta and Ag in Al were 36 to 70% too weak. Differences between like cases had 13 of 16 signs right, but a median error of 53%, where 50% was allowed. That covers only the hosts Al, Fe, Ni, Cu, Ag, Ta and W."], "members": [{"member": "1/2⟨110⟩ edge dislocation"}, {"member": "1/2⟨110⟩ 60° dislocation", "PBEsol": 0.8}]}]}